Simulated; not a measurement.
{"formula": "Sc2AsSe", "space_group": "P6_3/mmc", "property": "vacancy", "of": {"defect": "As vacancy", "charge": 0}, "method": {"name": "r²SCAN supercell, relaxed in a fixed cell", "program": "dft", "known_error": "In 25 pure metals the vacancy's energy was 0.3 eV from the measured one on average and up to 1.1 eV off; no alloy or metallic compound was checked, and of magnetic compounds only two oxides, whose O vacancies were 0.3 and 0.9 eV too high."}, "notes": ["It is in a supercell of 56 atoms that repeats every 10.2 Å.", "In the compound the chemical potential of As is at most its element's, and wherever it is lower, the vacancy costs less by as much."], "structure": {"cell": {"a": 3.843, "c": 12.899}, "sites": [["Sc", "4f", "1/3", "2/3", 0.6156], ["As", "2a", 0, 0, 0], ["Se", "2c", "1/3", "2/3", 0.25]], "relaxed_in": "r²SCAN", "starting_structure": "a calculated one from the Alexandria database"}, "values": {"formation_energy_with_its_atom_put_in_its_element_eV": 4.29, "the_same_with_no_atom_moved_eV": 4.35, "element_as": "black As (space group Cmce, not its usual form)", "change_of_net_moment_muB": 0.0}, "ground_state": {"method": "r²SCAN", "program": "dft", "energy_above_hull_meV_per_atom": 0, "magnetic_order": "none"}, "notes_on_the_results": {"notes": ["Relaxing moves the nearest atoms: 6 Sc by 0.03 Å outwards.", "A learned potential (PET-OMat) gave DFT its first guess, and found no other low minimum by pushing the atoms around this vacancy."]}, "run_times": {"this_property": ["The learned potential PET-OMat, relaxations of a supercell with a vacancy (55 atoms, 1 defect position): 23 s on 16 vCPUs (AMD EPYC).", "r²SCAN relaxation in a fixed cell, 2 runs (3×3×3 k-mesh): 24 s (55 atoms, 4 steps) and 27 s (56 atoms, 3 steps) on 16 vCPUs.", "r²SCAN single point, 4 runs (55 atoms): from 27 s (3×3×3 k-mesh) to 91 s (180 k-points) on 16 vCPUs (Intel Xeon), summing to 4.1 min.", "r²SCAN single point, 2 runs (8 atoms): 5 s (189 k-points) and 14 s (1,260 k-points) on 4 vCPUs (AMD EPYC).", "Together these used 86 vCPU-minutes.", "Its runs, timed or not, include those on the perfect crystal, but not any shared ones behind its element's energy."]}}